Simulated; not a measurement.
{"fragment": "Ti(N(CH3)2)2Cp(NH)", "formula": "TiC9H18N3", "abbreviations": {"Cp": "cyclopentadienyl, C5H5"}, "face": "TiN(100)", "about": "Part of a network of reactions for the thermal atomic layer deposition of TiN on itself. The slab was cut from the crystal at rev-vdW-DF2's lattice (a = 4.230 Å), and is 6.4 Å thick, with its lowest 50% of atoms held and N and Ti outermost. In rev-vdW-DF2 it had the lowest surface energy of 6 endings with the film's own formula, of 6 low-index faces that aren't polar, each in its smallest cell. In rev-vdW-DF2's tests of this slab with Cl, CO and an adatom, a finer k-mesh than the energies' moved an energy of adsorption by up to 0.03 eV (1.4%), a wider cell (where the site was the same) by 0.010 eV (0.5%), and more held layers by 0.12 eV (6.2%), where the percentages are of those energies' mean size. Its low work function can bring the program's warning of density in the vacuum, but 7.5 Å more vacuum moved the energies of NH₃, NH₂ and Br by under 0.001 eV (0.1% of their binding). Vibrations are taken on a rigid slab, so by the reduced mass the stretch of a bond to one of its N, other than H's, can be a quarter or more too low.", "method": "Plane-wave PAW DFT. rev-vdW-DF2 made the structures and vibrations, from starts that learned potentials proposed, and r²SCAN+rVV10, optB88-vdW and RPBE are single points on those structures. optB88-vdW is close kin to rev-vdW-DF2, so their agreement shows little, and RPBE has no dispersion, so it binds large fragments too weakly. A star marks what is adsorbed. Each fragment is alone in its cell on a clean face, where a film that grows is crowded and rough. Energies are electronic, with no zero-point energy unless they say so. The slab is Ti60N60, with its lowest 60 atoms held, in a cell of 1.34 nm² by 25 Å, with a dipole correction. Its k-mesh is 2×2 shifted for structures and 2×2 shifted for energies, which are extrapolated from a Gaussian smearing of 0.2 eV. Each energy had a search for lower electronic states. rev-vdW-DF2's also tested for a magnet, and the other methods have spin only where it found one. Free molecules and solids were relaxed in rev-vdW-DF2 too, in cells and meshes of their own, and each method has one cutoff for them and the slab. Atoms count as bonded within 1.22 times the sum of their covalent radii plus 0.1 Å, and hollows of different stacking aren't told apart. Wavenumbers are with the slab held still, so by the reduced mass the stretch of a bond to one of its atoms is too low, by up to about half where that atom is much the lighter.", "search": "The learned potential PET-MAD relaxed 112 starts, which were made by docking it at random sites. It then tried 96 changes to the lowest. Another learned potential relaxed 144 more starts. DFT relaxed 4 of the proposed structures.", "known_errors": ["Against 9 binding energies of H, O and small molecules on Ru, Rh and Ir, derived from measurements, the mean absolute error was 0.33 eV (29% of the mean size) in rev-vdW-DF2, 0.49 (43%) in r²SCAN+rVV10, 0.33 (29%) in optB88-vdW and 0.29 (25%) in RPBE. In rev-vdW-DF2, all of them were too strong. RPBE's error is mostly that of NH₃ and two alkanes, which it binds too weakly or not at all. In rev-vdW-DF2, 7 differences between them of over 0.2 eV (0.61 on average) were 25% off, and 100% had the right sign. So rev-vdW-DF2 missed our pass mark (0.2 eV and 25%, with differences under 50% off and 85% right in sign). Trends between faces are barely tested. No measured case had a halogen, a precursor or a large ligand, or was on Mo or a compound.", "In all 26 whole reactions that were checked against tabulated enthalpies (of metal halides, carbonyls and RuO₄), all four methods put the way from the gaseous precursor to the film too far uphill, by a mean 1.6 to 1.9 eV a molecule (47% to 57% of the mean size). Their spread doesn't show this error, and how it's shared among the steps is unknown.", "A random 75 early fragments were searched again, about three times as hard and from another seed. In rev-vdW-DF2 that found a state over 0.1 eV lower (3% of a mean formation energy) in 6 of them, by at most 0.8 eV. The larger ones among them had had about 50 to 65 starts on PET-MAD, where later ones have 112."], "first_starts_that_became_something_else_on_PET-MAD": {"Ti(N(CH3)2)Cp(NH)* + N(CH3)2*": 2, "Ti(cyclo[CH(NH)CHCHCHCH])(N(CH3)2)2*": 1, "Ti(N(CH3)2)2(NH)* + (Cp)*": 1}, "formation_energy_eV": {"reaction": "Ti(solid) + 9 CH4(g) + 3 NH3(g) → Ti(N(CH3)2)2Cp(NH)* + 13.5 H2(g)", "rev-vdW-DF2": 5.46, "r²SCAN+rVV10": 6.0, "optB88-vdW": 4.86, "RPBE": 10.14, "range": "5.28 eV, 80% of their mean size (1.14 eV without RPBE)", "signs": "agree"}, "in_rev-vdW-DF2": {"bonded": "Ti to 1 N and 4 Ti; N to 1 Ti (×3)", "bonds_to_the_slab_Å": {"Ti1–N(s)": [1.98], "Ti1–Ti(s)": [2.87, 2.97, 3.04, 3.11], "N6–Ti(s)": [2.2], "N15–Ti(s)": [2.19], "N30–Ti(s)": [2.01]}, "own_bonds_Å": {"Ti1–N6": 2.18, "C2–N6": 1.47, "N6–C7": 1.47, "Ti1–N15": 2.28, "C11–N15": 1.47, "N15–C16": 1.47, "Ti1–C20": 2.4, "Ti1–C22": 2.67, "C20–C22": 1.45, "C22–C24": 1.43, "C24–C26": 1.4, "C20–C28": 1.41, "C26–C28": 1.41, "Ti1–N30": 1.85}, "bader_charge_e": -0.97, "bader_charges_e": {"Ti1": 1.81, "C2": 0.3, "N6": -1.15, "C7": 0.31, "C11": 0.31, "N15": -1.14, "C16": 0.3, "C20": -0.24, "C22": -0.28, "C24": -0.08, "C26": -0.05, "C28": -0.04, "N30": -1.27}, "work_function_eV": {"clean": 3.18, "with_it": 3.55}, "d_band_centre_of_the_bonded_atoms_when_clean_eV": 0.79, "largest_move_of_a_slab_atom_Å": 0.26, "wavenumbers_cm-1": "64 80 102 106 130 134 150 160 171 178 192 214 229 245 261 263 277 280 294 300 315 331 342 352 414 420 440 464 503 507 563 592 596 647 673 695 723 784 818 832 870 904 918 978 995 1010 1016 1046 1053 1060 1062 1085 1098 1105 1108 1113 1184 1193 1220 1307 1343 1360 1364 1389 1391 1410 1416 1417 1426 1427 1436 1442 1443 1452 1460 2770 2775 2789 2834 2873 2886 2887 2924 3035 3047 3052 3057 3057 3065 3081 3107 3125 3393", "poses_and_their_eV_above_it_on_the_structures_mesh": [["Ti to 1 N and 4 Ti; N to 1 Ti (×3)", 0.0], ["Ti to 1 Ti; N to 1 Ti (×3)", 0.25]], "structure_Å": "Ti1 0.00 0.00 2.08; C2 1.96 -2.49 2.70; H3 2.90 -2.97 2.34; H4 2.00 -2.50 3.80; H5 1.10 -3.09 2.39; N6 1.87 -1.12 2.19; C7 3.03 -0.41 2.75; H8 3.00 -0.41 3.86; H9 3.98 -0.93 2.47; H10 3.07 0.63 2.40; C11 -1.84 2.48 2.79; H12 -0.93 2.97 2.42; H13 -2.73 3.11 2.54; H14 -1.80 2.44 3.89; N15 -1.98 1.13 2.21; C16 -3.24 0.63 2.76; H17 -4.07 1.32 2.50; H18 -3.50 -0.37 2.38; H19 -3.22 0.57 3.87; C20 -1.00 -1.36 3.79; H21 -1.31 -0.35 4.08; C22 -1.52 -2.11 2.66; H23 -2.38 -1.79 2.07; C24 -1.27 -3.49 2.96; H25 -1.61 -4.33 2.35; C26 -0.61 -3.58 4.19; H27 -0.26 -4.50 4.66; C28 -0.44 -2.28 4.70; H29 0.04 -2.02 5.64; N30 0.92 1.61 2.10; H31 1.32 2.22 2.82; Ti(s) -1.96 1.08 0.02; Ti(s) 1.02 1.81 0.10; Ti(s) -1.21 -1.93 -0.04; Ti(s) 1.78 -1.15 0.00; N(s) -0.10 -0.06 0.10"}, "doubts": ["Some of these results are doubtful; see the notes after them."], "notes_on_the_results": {"doubts": ["In DFT 1 of its 4 starts didn't stay whole, and the lowest of those became Ti(N(CH3)2)Cp(NH)* + N(CH3)2*, so this minimum may be a high and short-lived one, whose energy is no guide to how strongly the face binds it."]}, "run_times": ["a search for a fragment's poses with the learned potential PET-MAD (151 atoms): 1,274 s on 16 vCPUs (AMD EPYC).", "relaxations with a learned potential, and not DFT (151 atoms): 34 s on one shared H100.", "rev-vdW-DF2 relaxation of a slab, 5 runs (120 to 151 atoms): 53 to 954 s each on 16 vCPUs (AMD EPYC, Intel Xeon).", "rev-vdW-DF2 single point on a slab, with a search for lower electronic states, 3 runs (120 to 151 atoms): 85 to 949 s each on 16 vCPUs (AMD EPYC, Intel Xeon).", "r²SCAN+rVV10 single point on a slab, with a search for lower electronic states, 2 runs (120 to 151 atoms): 196 to 297 s each on 16 vCPUs (AMD EPYC, Intel Xeon).", "optB88-vdW single point on a slab, with a search for lower electronic states, 2 runs (120 to 151 atoms): 63 to 120 s each on 16 vCPUs (AMD EPYC, Intel Xeon).", "RPBE single point on a slab, with a search for lower electronic states, 2 runs (120 to 151 atoms): 45 to 146 s each on 16 vCPUs (Intel Xeon).", "rev-vdW-DF2 force constants of an adsorbate by finite differences in the DFT code, 6 runs (151 atoms): 622 to 2,361 s each on 16 vCPUs (AMD EPYC, Intel Xeon)."]}